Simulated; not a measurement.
{"formula": "BaNiO3", "space_group": "P6_3/mmc", "property": "point defect", "of": {"defect": "O vacancy"}, "method": {"name": "HSE06 supercell at one k-point, with the atoms held where r²SCAN left them after a search in PBEsol, and corrected for its size", "program": "VASP 6.6.1, with our DFT code for the band gap and the permittivities, and pydefect 0.10.1 for the correction", "known_error": "Seven anion vacancies' levels were 0.5 eV from measured ones on average."}, "notes": ["Charges from +2 to −2 were calculated, in a supercell of 60 atoms whose images lie 9.6 Å apart. There, at one mean-value k-point, away from Γ, VASP relaxed nine defect structures with PBEsol, and then, with r²SCAN, the best at each charge that the defect held. A relaxation stops, often at its first step in the second functional, once it is predicted to gain under 4 meV more in the first or 8 meV in the second, and that gain is counted. One that runs out of steps may have up to 50 meV left. The size correction (after Kumagai and Oba) uses a static permittivity of 12 to 103 by axis.", "The host's Ni may turn high-spin beside a defect, which wasn't sought, so lower states may have been missed.", "In such a compound of Ni, HSE06's gap may be too wide as well as too narrow, and the levels' depths err with it.", "The remaining notes are on the crystal's structure and ground state.", "The gap in r²SCAN is typically 20 to 30% too narrow, by our tests."], "caution": "Some of these results are doubtful; see the notes after them.", "structure": {"cell": {"a": 5.65, "c": 4.779}, "sites": [["Ba", "2c", "1/3", "2/3", 0.25], ["Ni", "2a", 0, 0, 0], ["O", "6h", 0.8533, 0.7066, 0.25]], "relaxed_in": "r²SCAN", "starting_structure": "a measured one from the Crystallography Open Database"}, "values": {"host_band_gap_eV": 3.25}, "ground_state": {"method": "r²SCAN", "program": "our DFT code", "energy_above_hull_meV_per_atom": 0, "magnetic_order": "none"}, "notes_on_the_results": {"notes": ["VASP then ran HSE06 on four of the defect's structures and on the perfect cell, with the atoms held. Those are the states that were stable in r²SCAN or might become so, and the hybrid hasn't tested any other charge. The valence-band top is the perfect cell's highest level, moved by r²SCAN's step from its k-point to the true top, and the gap of 3.3 eV is HSE06's by our DFT code.", "In a hybrid, at least one of this crystal's defects came out stable throughout the gap with its spin spread over many atoms. So the host's own atoms probably take moments in any cell that has spin, which then lies far too low beside those that were run without it. No charge or level here is settled.", "As the Fermi level rises through the gap, the defect's charge seems to go from +2 to +1, then 0, then −1. (+2/+1) isn't settled, and came out 0.78 eV above the valence-band top and 2.47 eV below the conduction-band bottom. (+1/0) isn't settled, and came out 1.69 eV above the valence-band top and 1.56 eV below the conduction-band bottom. (0/−1) isn't settled, and came out 1.78 eV above the valence-band top and 1.48 eV below the conduction-band bottom.", "Counting from the valence-band top, the study from r²SCAN's energies, in the same gap, has (+2/+1) at 1.12 eV; (+1/0) at 1.79 eV; (0/−1) at 2.46 eV.", "At a charge of +2, its 2 nearest Ni (at first 1.87 Å away) move about 0.1 Å outwards. At a charge of +1, with one unpaired electron and 50% of the atoms' spin on one Ni, its 2 nearest Ni (at first 1.87 Å away) move about 0.05 Å outwards. At a charge of 0, its 2 nearest Ni (at first 1.87 Å away) move about 0.05 Å outwards. At a charge of −1, with one unpaired electron and 75% of the atoms' spin on two Ni, its 2 nearest Ni (at first 1.87 Å away) move about 0.05 Å inwards.", "At a charge of +1, HSE06 leaves a force of 0.8 eV/Å, net of any in the perfect cell, on an atom, so that state might gain up to some tenths of an eV by relaxing."]}, "run_times": {"this_property": ["Our DFT code, r²SCAN single point (10 atoms, 80 k-points): 6 s on 4 vCPUs (AMD EPYC).", "Our DFT code, HSE06 single point with band energies (10 atoms, 80 k-points, bands at 2 k-points): 32 s on 16 vCPUs (AMD EPYC).", "Our DFT code, r²SCAN single point with band energies (10 atoms, 150 k-points, bands at 4 k-points): 6 s on 4 vCPUs (AMD EPYC).", "Our DFT code, r²SCAN DFPT Γ-point phonons, permittivity and Born charges with their ground state (10 atoms, 150 k-points, further k-points of its own for the field's response): 18 s on 16 vCPUs (AMD EPYC).", "Our DFT code, r²SCAN DFPT Γ-point phonons with their ground state (10 atoms, 576 k-points): 37 s on 16 vCPUs (AMD EPYC).", "pydefect, finite-size charge corrections, 13 runs: 2 to 4 s each on 4 vCPUs, summing to 35 s.", "Its runs, timed or not, include those on the perfect crystal, and the semilocal search for the defect's structures."]}}